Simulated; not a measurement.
{"formula": "TbMnO3", "space_group": "Pnma", "property": "the electronic and static permittivities, Born charges and optical vibrations at Γ", "method": {"name": "the dielectric response, starting from the crystal as relaxed in HSEsol", "program": "our DFT code", "run_in": "HSEsol", "as_run": ["Our DFT code calculated the response to a field and the vibrations at Γ by perturbation theory in HSEsol, for the relaxed crystal, in its magnetic order. The force constants come from a coarser k-mesh than usual, on which soft polar vibrations come out too soft."], "by_quantity": ["birefringence: HSEsol, of the electrons alone, at long wavelengths; in size", "refractive index: HSEsol, of the electrons alone, at long wavelengths"], "in_general": "Perturbation theory gives the electronic permittivity and, except in most magnets, the Born charges. Where it can't take the ground state's functional, another stands in. Harmonic vibrations give the ions' part. Against measurements, r²SCAN's electronic permittivity was typically 5% off (HSE06's 2%), at worst 31% high or 66% low, and the top frequency 3%. Across 120 crystals, r²SCAN's static permittivity was typically 4% off below 20, and 21% above. Our DFT code gives the electrons' response and force constants. A repeat uses VASP. Our own scripts take slopes where runs give only forces or Berry phases, impose symmetry and sum rules, find the modes, and apply Gonze and Lee's formulas.", "caveats": ["Our PAW files hold the 4f electrons of Tb in the core, as those of a trivalent ion, so its 4f moments and levels are left out unless a method treats that shell by name."]}, "caution": "Some of these results are doubtful; see the notes after them.", "structure": {"cell": {"a": 5.823, "b": 7.269, "c": 5.231}, "sites": [["Tb", "4c", 0.0855, 0.25, 0.4821], ["Mn", "4a", 0, 0, 0], ["O", "4c", 0.4659, 0.25, 0.6085], ["O", "8d", 0.1716, 0.5522, 0.7036]], "relaxed_in": "HSEsol", "starting_structure": "a measured one from the Crystallography Open Database"}, "values": {"electronic_permittivity": 4.9, "static_permittivity": 16.7, "refractive_index": 2.213, "birefringence": 0.077, "lowest_optical_vibration_at_Γ_in_cm⁻¹": 87, "highest_vibration_at_Γ_without_the_longitudinal_shift_in_cm⁻¹": 695, "highest_vibration_at_Γ_with_the_longitudinal_shift_in_cm⁻¹": 755}, "notes_on_the_results": {"notes": ["Our DFT code calculated the response to a field and the vibrations at Γ by perturbation theory in HSEsol, for the relaxed crystal, in its magnetic order. The force constants come from a coarser k-mesh than usual, on which soft polar vibrations come out too soft.", "Electronic permittivity ε∞, with the ions held: 4.78 along a, 4.80 along b and 5.12 along c, with a mean of 4.90. Well below the gap and above the vibrations, the mean gives a refractive index of 2.213, and the birefringence is 0.077.", "Born charges in e, as means over directions: Tb +3.84, Mn +3.42 (principal values +2.86, +3.57 and +3.83), O1 −2.38 (principal values −3.31, −2.12 and −1.72), O2 −2.44 (principal values −3.09, −2.22 and −2.01).", "Static permittivity, with the ions free and the cell held: 15.3 along a, 15.6 along b and 19.1 along c, with a mean of 16.7. Of the 11.8 that the ions add to the mean, 1.98 comes from the vibration at 265 cm⁻¹ (kinetic energy 46% O and 45% Mn), 1.58 from that at 227 cm⁻¹ (65% Mn, 19% O and 16% Tb) and 1.39 from that at 188 cm⁻¹ (37% Mn, 36% Tb and 27% O). The lowest vibration that adds 0.1 or more is at 120 cm⁻¹ (73% Tb and 22% Mn), and adds 0.17. The polar vibrations' mean frequency, weighted by what each adds and taken over inverse squares, is 246 cm⁻¹.", "Optical vibrations at Γ, without the longitudinal shift, run from 87 to 695 cm⁻¹, and number 57. The lowest one's kinetic energy is 83% Tb and 14% Mn, and the highest one's 100% O. With the field that a long polar wave brings, the highest frequency in any direction is 755 cm⁻¹, and that vibration's kinetic energy is 79% O and 20% Mn."]}, "run_times": {"this_calculation": ["Our DFT code, HSEsol DFPT Γ-point phonons with their ground state (20 atoms, 24 k-points, spin-polarised): 50 min on 32 vCPUs (AMD EPYC).", "Our DFT code, HSEsol single point (20 atoms, 36 k-points, spin-polarised): 2.1 min on 16 vCPUs (AMD EPYC).", "Our DFT code, HSEsol DFPT permittivity and Born charges with their ground state (20 atoms, 36 k-points, spin-polarised): 15 min on 32 vCPUs (AMD EPYC).", "Together these used 35 vCPU-hours."]}}